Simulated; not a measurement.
{"material": "amorphous Hf₉₂Nb₈ oxide", "nominal_atomic_percent": {"Hf": 30.26, "Nb": 2.63, "O": 67.11}, "how_its_cells_were_made": "The learned potential PET-MAD-S 1.6 cooled 6 melts of about 100 atoms (starting temperature 4300 to 4500 K) at 94 to 99 K/ps, with its pressure corrected to DFT's, to 45% of their starting temperature, and then to 300 K in a few ps. VASP, in r²SCAN+rVV10 without spin, then relaxed each glass's atoms and volume at 0 K. Springs kept the hot anions from pairing. So fast a quench leaves more disorder than a real glass has, and the composition may really crystallise or unmix.", "cell": "Number 3 of 6. One cell's values scatter about the glass's.", "atoms_in_the_cell": {"Hf": 31, "Nb": 2, "O": 67}, "structure": {"method": "A learned potential's quench, last relaxed in r²SCAN+rVV10 by our DFT code.", "cubic_cell_side_angstrom": 10.634, "positions_angstrom": {"Hf": [[0.09, 10.02, 9.36], [8.67, 2.72, 2.19], [2.92, 9.81, 0.2], [0.33, 10.28, 2.1], [4.87, 0.02, 3.48], [1.98, 10.56, 4.89], [0.97, 5.55, 6.51], [6.3, 7.89, 5.79], [3.63, 3.17, 9.6], [4.07, 3.29, 5.15], [6.98, 3.9, 5.52], [2.95, 8.71, 7.6], [8.15, 10.37, 0.72], [5.87, 8.95, 8.94], [6.77, 3.88, 10.11], [8.77, 7.02, 8.88], [8.94, 6.16, 4.45], [5.45, 1.1, 0.76], [10.09, 8.89, 6.04], [4.08, 5.67, 7.48], [0.66, 4.7, 10.09], [10.12, 2.84, 4.91], [8.26, 0.97, 7.72], [1.57, 2.01, 7.42], [8.07, 10.23, 4.07], [4.79, 0.75, 6.96], [6.26, 5.51, 2.71], [9.09, 4.0, 7.94], [9.2, 7.42, 1.37], [2.74, 2.48, 1.94], [1.21, 5.03, 2.91]], "Nb": [[3.97, 6.07, 0.07], [3.12, 7.64, 2.77]], "O": [[10.45, 5.66, 8.22], [7.64, 2.73, 8.6], [6.3, 10.06, 10.57], [1.79, 8.91, 9.23], [5.46, 2.31, 9.79], [9.74, 3.58, 9.86], [4.47, 7.3, 8.87], [3.79, 7.89, 0.61], [6.49, 0.15, 7.96], [2.69, 0.18, 6.99], [4.1, 10.0, 9.15], [6.76, 0.13, 2.5], [7.16, 7.85, 7.65], [8.68, 10.47, 6.08], [10.38, 6.97, 5.73], [8.28, 4.15, 3.9], [7.85, 7.96, 10.38], [7.82, 6.73, 2.6], [2.52, 6.08, 1.54], [7.43, 4.2, 1.42], [2.66, 5.22, 9.41], [1.18, 0.24, 0.21], [1.34, 3.87, 1.15], [9.89, 8.57, 8.05], [4.65, 6.92, 6.11], [4.32, 10.1, 1.66], [3.8, 1.12, 4.97], [10.3, 6.4, 2.76], [7.78, 5.29, 9.02], [4.86, 7.0, 2.99], [0.18, 4.78, 4.74], [2.3, 6.81, 7.28], [1.78, 8.85, 1.84], [5.3, 4.39, 6.49], [4.88, 9.24, 6.94], [1.09, 1.73, 5.38], [8.66, 1.58, 3.91], [3.38, 9.29, 4.03], [8.75, 0.09, 9.46], [9.61, 1.02, 1.47], [3.39, 1.43, 0.23], [1.86, 0.84, 2.86], [7.38, 1.83, 0.72], [0.24, 3.53, 6.92], [10.63, 0.82, 7.89], [8.9, 9.28, 2.46], [6.2, 9.69, 4.75], [5.91, 2.05, 5.82], [2.18, 6.61, 3.96], [3.7, 2.36, 7.61], [8.39, 8.21, 4.92], [1.45, 9.01, 6.15], [6.82, 6.11, 4.78], [5.53, 4.01, 3.94], [1.63, 2.95, 9.16], [5.71, 5.83, 0.69], [10.05, 6.34, 10.56], [10.49, 3.23, 2.91], [2.73, 4.42, 6.3], [8.45, 5.17, 6.37], [8.59, 2.62, 6.33], [10.02, 9.16, 0.45], [4.65, 1.86, 2.54], [2.71, 3.68, 3.6], [0.05, 9.99, 4.21], [5.02, 4.73, 9.17], [3.91, 3.95, 0.83]]}}, "density": {"method": "The volume that VASP's r²SCAN+rVV10 gave after the learned potential's quench.", "known_error": "It was 4% from the measured density (root mean square) in 45 oxide glasses and dense films.", "g_per_cm3": 9.38}, "thermal_conductivity": {"method": "Calculated by the harmonic theory of Allen and Feldman, in r²SCAN+rVV10 without spin, by our plane-wave PAW DFT code. That relaxed the cell's atoms again at its volume, to 0.003 eV/Å, and found its force constants by perturbation theory, at 500 eV and Γ. They were interpolated to 4×4×4 wavevectors, with the long-ranged forces of the Born charges. A mode's diffusivity sums its couplings to the others by the heat flux, and we gave that sum's delta function a Gaussian's standard deviation of 1.1 meV, which is four spacings of the lower half of the modes. The modes have Bose–Einstein statistics, and the structure is frozen at every temperature. Anharmonicity, the long free paths of sound waves, any electrons' heat and a film's interfaces are left out.", "known_error": "It usually reads low, and it failed its check on films. For about 55 bulk oxide glasses at room temperature, it gave a median 0.8 of the measured value, and 0.65 to 1.1 for eight in ten. About a quarter of those were measured as diffusivities, which we multiplied by our own heat capacities. For 19 oxide and nitride films the median was 0.8 too, but that range was 0.5 to 1.6, and it predicted the changes between one laboratory's films no better than assuming none. In–Zn and In–Ga–Zn oxides read 0.45 to 0.75, and no oxide of Hf or Zr could be checked. Other temperatures are nearly unchecked, and the cold values can be much lower still, as Si₃N₄'s was at 100 K.", "at_300_k_w_per_m_k": 0.888, "along_x_y_and_z_at_300_k_w_per_m_k": [0.924, 0.861, 0.879], "by_temperature_w_per_m_k": {"100 K": 0.423, "150 K": 0.591, "200 K": 0.722, "250 K": 0.818, "300 K": 0.888, "400 K": 0.976, "500 K": 1.03, "600 K": 1.05}}, "dielectric_response": {"method": "Perturbation theory in r²SCAN+rVV10 by our DFT code, on a shifted 2×2×2 mesh, with the ions' part from the harmonic modes at Γ. One soft mode can dominate that part in a cell.", "known_error": "These weren't themselves checked against measurements. In 356 oxide cells both constants were a median 2% above those of a method in VASP, whose static constant erred by about 25% against measured oxides. That one was 1.6 to 1.8 times too high for five of nine films with much La or Zr, and only 0.4 to 0.6 of the four highest measured constants, those of Nb₂O₅, SrTa₂O₆, LaLuO₃ and a bismuth borate.", "electronic_dielectric_constant": 4.56, "static_dielectric_constant": 20.2, "mean_born_charges_e": {"Hf": 5.08, "Nb": 5.62, "O": -2.52}}, "run_times": ["r²SCAN+rVV10 relaxation, perturbation theory with a field and Allen–Feldman sums in our DFT code (100 atoms): 824 s on 16 vCPUs (AMD EPYC)."]}